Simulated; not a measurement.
{"formula": "Ca4AuN2", "space_group": "Cmcm", "property": "optical response and colour of a metal", "method": {"name": "r²SCAN", "program": "dft", "known_error": "In our tests on 21 metals, its reflectance near 633 nm missed the measured one by 4 percentage points in the median, but by 19 to 28 in copper, TiN and AuAl₂, and in an earlier test by 38 in VN."}, "notes": ["The spectrum is that of independent particles, without local fields or spin–orbit coupling. The free electrons' damping isn't calculated, but taken as 0.1 eV. The transitions between bands are smeared by 0.1 eV, and their lifetimes, which would smooth peaks and dips, are left out.", "A reflectance is a flat surface's at normal incidence, and the colour is that of its mirror reflection in daylight. They and ε are means over polarisations. The film is free-standing and has that mean ε, and the sunlight is AM1.5G. The sphere is far smaller than the wavelength, and a value for a range is a mean over photon energy.", "The lowest plasmon is taken as the first energy at which ε₁ rises through zero with an ε₂ under 2, or under 5 if that zero is sharp. The strongest peak of energy loss can lie far higher. Over 8 eV ε₁ often grazes zero, so the plasmon can be many eV wide, and another zero could have counted. Its energy hasn't been tested against measurement."], "structure": {"cell": {"a": 3.683, "b": 12.137, "c": 12.665}, "sites": [["Ca", "4a", 0, 0, 0], ["Ca", "4c", 0, 0.4249, 0.25], ["Ca", "8f", 0, 0.2583, 0.5971], ["Au", "4c", 0, 0.1188, 0.25], ["N", "8f", 0, 0.3642, 0.066]], "relaxed_in": "r²SCAN", "starting_structure": "a calculated one from the Alexandria database"}, "values": {"unscreened_plasma_energy_of_free_electrons_eV": 2.83, "least_unscreened_plasma_energy_over_polarisations_eV": 1.08, "polarisation_of_plasmon_and_onset": "along a", "lowest_plasmon_eV": 9.82, "interband_onset_eV": 0.81, "reflectance_percent": {"450 nm": 37, "550 nm": 31, "633 nm": 29, "650 nm": 30}, "permittivity_at_633_nm": {"ε1": 6.5, "ε2": 6.2}, "interband_ε2": {"0.5 eV": 13, "0.75 eV": 3.7, "1 eV": 2.5, "1.25 eV": 1.5, "1.5 eV": 2.8, "2 eV": 6.2, "3 eV": 7.1, "5 eV": 2.9}, "colour_CIELAB": {"L*": 63, "a*": 0, "b*": -7, "C*": 7}, "sunlight_absorbed_by_an_opaque_piece_percent": 65, "daylight_through_a_10_nm_film_percent": 48, "width_of_hyperbolic_range_eV": 0.46, "absorption_of_a_small_sphere_in_water_um2_per_um3": {"400 to 700 nm": 18, "700 to 1350 nm": 10}, "mean_interband_ε2_from_800_to_2500_nm": 3.6}, "ground_state": {"method": "r²SCAN", "program": "dft", "energy_above_hull_meV_per_atom": 83, "magnetic_order": "none"}, "notes_on_the_results": {"notes": ["The free electrons' plasma energy is 2.83 eV (4.3 along a, 2.0 along b and 1.1 along c). The plasmon is given for light polarised along a, where the crystal conducts best. That polarisation's ε₁ first rises through zero at 1.45 eV, but with an ε₂ of 2.8 that is too damped to count as a plasmon. With such a loss a zero counts only if its width is under a fifth of its energy, and this one's width is 0.39 eV. The lowest zero that is sharp, or has little loss, is the plasmon at 9.82 eV. By axis, the lowest plasmons are: none under 8 eV (a zero at 1.45 eV is too damped) along a, 6.21 eV (a zero at 0.98 eV is too damped) along b and 6.29 eV (a zero at 0.24 eV is too damped) along c.", "Up to 8 eV, the mean ε₂ of the transitions between bands has local peaks of 10 at 2.6 eV and 6.0 at 5.6 eV. For light polarised along a, the ε₂ of the transitions between bands first reaches 1 at 0.81 eV. A clear window, in which it stays under 1 just above the plasmon, is looked for only where the plasmon lies under 5 eV.", "At 633 nm, by axis, ε is 2.4 + 4.3i along a, 5.7 + 8.6i along b and 12 + 5.9i along c. Depending on the polarisation, it reflects 22% along a, 33% along b and 33% along c, a contrast of 12 points by the unrounded values.", "Between 0.5 and 5 eV, a small sphere of it in water absorbs with its most prominent peak at 3.78 eV, where its cross-section for each volume is 47 μm² per μm³ and ε is 0.08 + 4.9i for the polarisation that absorbs most. The sphere's plasmon needs ε₁ near −3.5 and a small ε₂.", "From 0.87 eV to 1.33 eV the crystal is hyperbolic: ε₁ is negative for one polarisation and positive for another, and in both larger in size than ε₂. The loss matters least at 1.06 eV, where ε is −8.7 + 4.0i along a, 1.8 + 2.3i along b and 5.5 + 2.4i along c. Its lower end is set by the positive ε₁, and just beyond it ε is 4.1 + 4.2i along c. Its upper end is set by the negative ε₁, and just beyond it ε is −2.1 + 2.3i along a."]}, "run_times": {"this_property": ["r²SCAN single point with independent-particle optics (14 atoms, 240 k-points, 120-point k-mesh for the optics, 192 bands, k·p interpolation between the k-points): 2.7 min on 4 vCPUs (AMD EPYC)."]}}